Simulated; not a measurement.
{"formula": "C13H13NO2S", "space_group": "P-1", "property": "band gap", "method": {"name": "HSE06, without phonons or spin–orbit coupling, but for the values that name the coupling", "program": "dft", "known_error": ""}, "notes": ["Coordinates of k are in the reciprocal axes of the conventional cell."], "values": {"band_gap_eV": 3.61, "gap_type": "direct", "valence_top_at": "zone-boundary point k = (0, 0, 0.5)", "conduction_bottom_at": "zone-boundary point k = (0, 0, 0.5)", "least_direct_gap_eV": 3.61, "band_gap_with_spin_orbit_eV": 3.61}, "structure": {"cell": {"a": 7.158, "b": 8.218, "c": 10.271, "alpha": 104.56, "beta": 99.14, "gamma": 93.18}, "sites": [["C", "2i", 0.0662, 0.1785, 0.3538], ["C", "2i", 0.1769, 0.7668, 0.971], ["C", "2i", 0.1792, 0.8118, 0.1111], ["C", "2i", 0.193, 0.9136, 0.3924], ["C", "2i", 0.2059, 0.7509, 0.3338], ["C", "2i", 0.1992, 0.0444, 0.3139], ["C", "2i", 0.2154, 0.6042, 0.9099], ["C", "2i", 0.2151, 0.6955, 0.1898], ["C", "2i", 0.2512, 0.4867, 0.9866], ["C", "2i", 0.2506, 0.5319, 0.126], ["C", "2i", 0.2793, 0.3165, 0.7727], ["C", "2i", 0.3179, 0.1884, 0.9661], ["C", "2i", 0.4032, 0.1239, 0.335], ["H", "2i", 0.0812, 0.8776, 0.6705], ["H", "2i", 0.0807, 0.2754, 0.2993], ["H", "2i", 0.1022, 0.2375, 0.4636], ["H", "2i", 0.1439, 0.8576, 0.9127], ["H", "2i", 0.19, 0.9609, 0.5002], ["H", "2i", 0.196, 0.1551, 1.0092], ["H", "2i", 0.2095, 0.6576, 0.3923], ["H", "2i", 0.2764, 0.4415, 0.1861], ["H", "2i", 0.3407, 0.0826, 0.8842], ["H", "2i", 0.41, 0.2205, 0.279], ["H", "2i", 0.4446, 0.2202, 0.0457], ["H", "2i", 0.4529, 0.1829, 0.4438], ["H", "2i", 0.497, 0.0275, 0.3017], ["O", "2i", 0.1311, 0.9685, 0.1675], ["O", "2i", 0.304, 0.1923, 0.6862], ["N", "2i", 0.2836, 0.3301, 0.9086], ["S", "2i", 0.2299, 0.5155, 0.7395]], "relaxed_in": "r²SCAN+rVV10", "starting_structure": "a measured one from the Crystallography Open Database"}, "ground_state": {"method": "r²SCAN+rVV10", "program": "dft", "energy_above_hull_meV_per_atom": 177, "band_gap_eV": 2.86, "magnetic_order": "none"}, "notes_on_the_results": {"notes": ["The conduction bands are as low at the zone-boundary point k = (0, 0.5, 0), to within 0.01 eV.", "Spin–orbit coupling doesn't change the gap in r²SCAN on this structure, and so is taken not to change HSE06's.", "The remaining notes are on the crystal's structure and ground state.", "Its volume ends 7% smaller than in the measured structure from which it began. The calculation leaves out thermal and zero-point expansion."]}, "run_times": {"this_property": ["HSE06 single point with band energies (60 atoms, 18 k-points, bands at 7 k-points): 37 s on 32 vCPUs (Intel Xeon).", "r²SCAN single point, 2 runs (60 atoms): 9 s (18 k-points) and 20 s (84 k-points) on 16 vCPUs (Intel Xeon).", "r²SCAN single point with band energies, 3 runs (60 atoms, 18 k-points): from 13 s (bands at 15 k-points) to 20 s (bands at 46 k-points) on 16 vCPUs (Intel Xeon), summing to 50 s.", "r²SCAN+SOC single point with band energies (60 atoms, 18 k-points, with a search for the band edges over many further k-points): 48 s on 16 vCPUs (Intel Xeon).", "Together these used 54 vCPU-minutes.", "Of these, the runs added for a study of the band edges with spin–orbit coupling (methods run: r²SCAN, r²SCAN+SOC) used 34 vCPU-minutes.", "A calculation may also rest on runs that weren't added for it."]}}